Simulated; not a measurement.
{"fragment": "Ru(chd)(CO)3", "formula": "RuC9H8O3", "covered_by": "Al*, 24 in the cell, or 14.9 a nm²", "abbreviations": {"chd": "1,3-cyclohexadiene, C6H8"}, "face": "RuAl(100)", "about": "Part of a network of reactions for the thermal atomic layer deposition of RuAl on itself. The slab was cut from the crystal at rev-vdW-DF2's lattice (a = 2.993 Å), and is 8.8 Å thick, with its lowest 57% of atoms held and Al outermost. In rev-vdW-DF2 it had the lowest surface energy of 8 endings of 5 low-index faces that aren't polar, each in its smallest cell, at chemical potentials midway between those of the film's equilibria with its two neighbouring solids. In rev-vdW-DF2's tests of this slab with Cl, CO and an adatom, a finer k-mesh than the energies' moved an energy of adsorption by up to 0.02 eV (0.9%), a wider cell (where the site was the same) by 0.02 eV (0.9%), and more held layers by 0.02 eV (1.2%), where the percentages are of those energies' mean size.", "method": "Plane-wave PAW DFT in our DFT code. rev-vdW-DF2 made the structures and vibrations, from starts that learned potentials proposed, and r²SCAN+rVV10, optB88-vdW and RPBE are single points on those structures. optB88-vdW is close kin to rev-vdW-DF2, so their agreement shows little. RPBE has no dispersion, so it binds large fragments too weakly, to the slab and to each other. A star marks what is adsorbed. Energies are electronic, with no zero-point energy unless they say so. PET-MAD ran with D3 dispersion. The slab is Al72Ru54, with its lowest 72 atoms held, in a cell of 1.61 nm² by 30 Å, with a dipole correction. Its k-mesh is 2×2 shifted for structures and 3×3 for energies, which are extrapolated from a Gaussian smearing of 0.2 eV. Each energy had a search for lower electronic states. rev-vdW-DF2's also tested for a magnet, and the other methods have spin only where it found one. In a bond or a structure the slab's atoms are marked (s) and the layer's (l), and z is from the slab's highest atom under the layer alone. Atoms count as bonded within 1.22 times the sum of their covalent radii plus 0.1 Å, and hollows of different stacking aren't told apart. Wavenumbers are with the slab held still, so by the reduced mass the stretch of a bond to one of its atoms is too low, by up to about half where that atom is much the lighter. The layer is held still too, so the stretch of a heavy atom's bond to one of its light atoms can be several times too low. The layer serves as the surface. Its atoms stay near their places in the lowest arrangement found in which all touch the slab, and none of the slab's moves by over about 1.8 Å. Each energy is taken against that layer alone. Whatever the equation names is added to the whole layer. Whether such a layer would form, or last at a process's temperature, isn't tested here.", "the_layer_alone_in_rev-vdW-DF2": {"copies_by_their_bonds": {"Al to 4 Al and 1 Ru": 12, "Al to 4 Al": 6, "no bond to the slab": 6}, "contacts_of_bonding_length_between_copies": {"Al–Al": 60}}, "known_errors": ["Against 9 binding energies of H, O and small molecules on Ru, Rh and Ir, derived from measurements, the mean absolute error was 0.33 eV (29% of the mean size) in rev-vdW-DF2, 0.49 (43%) in r²SCAN+rVV10, 0.33 (29%) in optB88-vdW and 0.29 (25%) in RPBE. In rev-vdW-DF2, all of them were too strong. RPBE's error is mostly that of NH₃ and two alkanes, which it binds too weakly or not at all. In rev-vdW-DF2, 7 differences between them of over 0.2 eV (0.61 on average) were 25% off, and 100% had the right sign. So rev-vdW-DF2 missed our pass mark (0.2 eV and 25%, with differences under 50% off and 85% right in sign). Trends between faces are barely tested. No measured case had a halogen, a precursor or a large ligand, or was on Mo or a compound.", "In all 26 whole reactions that were checked against tabulated enthalpies (of metal halides, carbonyls and RuO₄), all four methods put the way from the gaseous precursor to the film too far uphill, by a mean 1.6 to 1.9 eV a molecule (47% to 57% of the mean size). Their spread doesn't show this error, and how it's shared among the steps is unknown.", "That check is of clean faces. Among spectators only two values were checked, water's binding among O on Ru and CO's barrier to burning among O on Rh (with 0.44 of a layer, against the measured 0.5), and the mean absolute error was 0.18 eV (20% of the mean size) in rev-vdW-DF2, 0.33 (37%) in r²SCAN+rVV10, 0.18 (21%) in optB88-vdW and 0.27 (30%) in RPBE. These are too few for a pass.", "A lower arrangement may exist. A fragment that is no step's reactant has seldom had such a start.", "Of 161 random states and tops on covered faces, a search twice as long from another seed found one lower by over 0.1 eV for 29 (18%), by 1.12 eV at most, and only a higher one for 25. It found one for 1 of the 2 that had none.", "In 14 random cases with no spin in the narrower cells, VASP's r²SCAN+rVV10 gave the saddles' heights over their two ends within 0.008 eV of this program's on average (1.0% of their mean size), and 0.04 eV at worst."], "search": "The learned potential PET-MAD relaxed 112 starts, and then 96 changes to the lowest. The starts brought the free molecule down onto the layer, and as that could bond its centre to the surface, 72 more were docked. Another learned potential relaxed the lowest again, with more starts. DFT relaxed 4 of the proposed structures.", "reaction": "Ru(chd)(CO)3(g) → Ru(chd)(CO)3*", "its_energy_eV": {"covered": {"rev-vdW-DF2": -1.03, "r²SCAN+rVV10": -1.28, "optB88-vdW": -1.22, "RPBE": 0.56, "range": "1.84 eV, 180% of their mean size (0.25 eV without RPBE)", "signs": "differ, but only by RPBE's"}, "clean": {"rev-vdW-DF2": -1.51, "r²SCAN+rVV10": -1.51, "optB88-vdW": -1.68, "RPBE": 0.05}}, "rise_from_the_clean_face_eV": {"rev-vdW-DF2": 0.48, "r²SCAN+rVV10": 0.23, "optB88-vdW": 0.46, "RPBE": 0.51, "range": "0.28 eV, 67% of their mean size (0.25 eV without RPBE)", "signs": "agree"}, "in_rev-vdW-DF2": {"bonded": "Ru to 1 Al; C to 3 Al; O to 2 Al", "bonded_on_the_clean_face": "Ru to 1 Al; C to 1 Al; O to 1 Al (×2)", "bonds_to_the_slab_Å": {"Ru1–Al(l)": [2.57], "C16–Al(l)": [1.98, 2.08, 2.2], "O17–Al(l)": [1.86, 1.86]}, "own_bonds_Å": {"Ru1–C2": 2.21, "Ru1–C4": 2.21, "C2–C4": 1.42, "Ru1–C6": 2.23, "C4–C6": 1.43, "C6–C8": 1.52, "C8–C11": 1.54, "Ru1–C14": 2.27, "C2–C14": 1.45, "C11–C14": 1.52, "Ru1–C16": 2.22, "C16–O17": 1.56, "Ru1–C18": 1.89, "C18–O19": 1.16, "Ru1–C20": 1.9, "C20–O21": 1.16}, "bader_charge_e": -3.06, "bader_charges_e": {"Ru1": 0.53, "C2": -0.11, "C4": -0.09, "C6": -0.11, "C8": 0.06, "C11": 0.06, "C14": -0.26, "C16": -1.34, "O17": -1.39, "C18": 0.84, "O19": -1.15, "C20": 0.9, "O21": -1.14}, "work_function_eV": {"the_layer_alone": 4.27, "with_it": 3.76}, "wavenumbers_cm-1": "31 34 45 72 74 81 90 96 101 139 160 246 270 334 342 365 391 440 453 464 467 495 503 521 537 543 559 578 612 688 797 821 825 844 865 905 951 985 1012 1032 1068 1090 1126 1175 1222 1241 1293 1310 1363 1404 1430 1438 1457 1915 1969 2907 2922 2953 2970 2977 3053 3081 3097", "structure_Å": "Ru1 0.00 0.00 5.51; C2 -1.54 1.11 6.63; H3 -2.58 1.13 6.29; C4 -1.03 0.10 7.47; H5 -1.66 -0.73 7.80; C6 0.38 0.15 7.71; H7 0.83 -0.73 8.19; C8 1.06 1.47 8.00; H9 2.14 1.37 7.81; H10 0.97 1.69 9.08; C11 0.46 2.61 7.17; H12 -0.03 3.35 7.83; H13 1.25 3.16 6.63; C14 -0.57 2.09 6.18; H15 -1.01 2.88 5.55; C16 -1.28 0.10 3.70; O17 -1.76 1.58 3.54; C18 1.84 0.07 5.13; O19 3.00 0.13 5.06; C20 -0.06 -1.89 5.34; O21 -0.09 -3.04 5.23; Al(l) 0.07 1.83 3.72; Al(l) -0.36 -0.51 1.94; Al(l) -2.88 -0.98 3.28; Al(l) -2.66 1.77 1.92"}, "notes": ["Ru(chd)(CO)3* is bound differently on the clean face (Ru to 1 Al; C to 1 Al; O to 1 Al (×2)), so the two faces' values are of unlike states."], "doubts": ["Some of these results are doubtful; see the notes after them."], "notes_on_the_results": {"doubts": ["Ru(chd)(CO)3* moves an atom of the slab or the layer by 0.76 Å, so it doesn't simply lie on the face as that was cut.", "The layer itself may not last. In rev-vdW-DF2 a structure of it in which a copy rose out of contact with the slab lay 0.27 eV lower, and was set aside."]}, "run_times": ["a search for a fragment's layers with the learned potential PET-MAD (162 atoms): 1,801 s on 16 vCPUs (AMD EPYC).", "anneals by molecular dynamics, and relaxations with a learned potential, and not DFT (150 atoms): 136 s on one shared H100.", "relaxations with a learned potential, and not DFT, 2 runs (150 to 171 atoms): 1 to 51 s each on one shared H100.", "rev-vdW-DF2 relaxation of a slab in our DFT code, 9 runs (150 to 171 atoms): 68 to 1,652 s each on 16 vCPUs (AMD EPYC, Intel Xeon).", "rev-vdW-DF2 single point on a slab in our DFT code, with a search for lower electronic states, 5 runs (150 to 171 atoms): 82 to 1,074 s each on 16 vCPUs (AMD EPYC, Intel Xeon).", "a search for a fragment's poses with the learned potential PET-MAD (171 atoms): 1,985 s on 16 vCPUs (AMD EPYC).", "r²SCAN+rVV10 single point on a slab in our DFT code, with a search for lower electronic states, 2 runs (150 to 171 atoms): 429 to 655 s each on 16 vCPUs (AMD EPYC, Intel Xeon).", "optB88-vdW single point on a slab in our DFT code, with a search for lower electronic states, 2 runs (150 to 171 atoms): 88 to 132 s each on 16 vCPUs (AMD EPYC).", "RPBE single point on a slab in our DFT code, with a search for lower electronic states, 2 runs (150 to 171 atoms): 90 to 198 s each on 16 vCPUs (Intel Xeon).", "rev-vdW-DF2 force constants of an adsorbate by finite differences in our DFT code, 4 runs (171 atoms): 1,159 to 3,723 s each on 16 vCPUs (AMD EPYC, Intel Xeon)."]}